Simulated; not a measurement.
{"formula": "RbNaZn2Sb2", "space_group": "P-3m1", "property": "electric field gradients and quadrupole couplings", "method": {"name": "r²SCAN+rVV10", "program": "dft", "known_error": "In our tests on 74 crystals, 83 quadrupole couplings of various elements lay typically 10% from the measured ones, and within 25% four times in five, though small ones can be far off."}, "notes": ["The gradients are for atoms at rest. Vzz is the tensor's principal value of largest size. A coupling is the size of eQVzz/h, for the isotope's tabulated quadrupole moment Q (Stone, IAEA, INDC(NDS)-0833, 2021).", "Spin–orbit coupling is left out, which can move the gradients at and beside Sb. In our tests it moved some heavy elements' by next to nothing, and Bi's in Bi₂Se₃ by over half.", "The remaining notes are on the crystal's structure and ground state.", "Without spin–orbit coupling, a narrow gap in r²SCAN+rVV10 of a compound of Sb, Te, Hg or Tl can be too wide as well as too narrow.", "With spin–orbit coupling a gap in r²SCAN+rVV10 is usually too narrow, so it needn't be nearer the real one than the gap without."], "structure": {"cell": {"a": 4.496, "c": 9.842}, "sites": [["Rb", "1a", 0, 0, 0], ["Na", "1b", 0, 0, 0.5], ["Zn", "2d", "1/3", "2/3", 0.2972], ["Sb", "2d", "1/3", "2/3", 0.7224]], "relaxed_in": "r²SCAN+rVV10", "starting_structure": "a calculated one from the Alexandria database"}, "values": {"sites": {"Rb": {"Vzz_1e21_V_per_m2": -2.75, "asymmetry": 0.0, "isotope": "87Rb", "quadrupole_coupling_size_MHz": 8.88, "highest_NQR_line_MHz": 4.44}, "Na": {"Vzz_1e21_V_per_m2": 0.044, "asymmetry": 0.0, "isotope": "23Na", "quadrupole_coupling_size_MHz": 0.111, "highest_NQR_line_MHz": 0.056}, "Zn": {"Vzz_1e21_V_per_m2": 11.1, "asymmetry": 0.0, "isotope": "67Zn", "quadrupole_coupling_size_MHz": 32.6, "highest_NQR_line_MHz": 9.78}, "Sb": {"Vzz_1e21_V_per_m2": -11.5, "asymmetry": 0.0, "Vzz_axis": "along c", "isotope": "121Sb", "quadrupole_coupling_size_MHz": 151, "highest_NQR_line_MHz": 45.4}}}, "ground_state": {"method": "r²SCAN+rVV10", "program": "dft", "energy_above_hull_meV_per_atom": 3, "magnetic_order": "none"}, "notes_on_the_results": {"notes": ["By Löwdin's projections, Sb's p orbital along the axis of Vzz holds 1.68 electrons, and the two across it 1.48 each on average. These counts move charge from anions to cations, so they compare only between sites with like neighbours, and to about 0.03 electron. In our tests an imbalance of under 0.2 electron followed the gradient poorly."]}, "run_times": {"this_property": ["r²SCAN+rVV10 single point with electric field gradients (6 atoms, 243 k-points): 11 s on 4 vCPUs (AMD EPYC).", "r²SCAN+rVV10 single point (6 atoms, 243 k-points): 8 s on 4 vCPUs (AMD EPYC).", "Together these used 76 vCPU-seconds."]}}